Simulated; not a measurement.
{"fragment": "Ir(CH2CHCHCH2)Cp", "formula": "IrC9H11", "covered_by": "H*, 10 in the cell, or 5.5 a nm²", "abbreviations": {"Cp": "cyclopentadienyl, C5H5"}, "face": "Ir(211)", "about": "Part of a network of reactions for the thermal atomic layer deposition of Ir on itself. The slab was cut from the crystal at rev-vdW-DF2's lattice (a = 3.859 Å), and is 8.5 Å thick, with its lowest 50% of atoms held. It has (111) terraces three atoms wide, between (100) steps. In rev-vdW-DF2's tests of this slab with Cl, CO and an adatom, a finer k-mesh than the energies' moved an energy of adsorption by up to 0.008 eV (0.4%), a wider cell (where the site was the same) by 0.009 eV (0.5%), and more held layers by 0.02 eV (1.2%), where the percentages are of those energies' mean size.", "method": "Plane-wave PAW DFT in our DFT code. rev-vdW-DF2 made the structures and vibrations, from starts that learned potentials proposed, and r²SCAN+rVV10, optB88-vdW and RPBE are single points on those structures. optB88-vdW is close kin to rev-vdW-DF2, so their agreement shows little. RPBE has no dispersion, so it binds large fragments too weakly, to the slab and to each other. A star marks what is adsorbed. Energies are electronic, with no zero-point energy unless they say so. PET-MAD ran with D3 dispersion. The slab is Ir120, with its lowest 60 atoms held, in a cell of 1.82 nm² by 27.5 Å, with a dipole correction. Its k-mesh is 2×2 shifted for structures and 2×2 shifted for energies, which are extrapolated from a Gaussian smearing of 0.2 eV. Each energy had a search for lower electronic states. rev-vdW-DF2's also tested for a magnet, and the other methods have spin only where it found one. In a bond or a structure the slab's atoms are marked (s) and the layer's (l), and z is from the slab's highest atom under the layer alone. Atoms count as bonded within 1.22 times the sum of their covalent radii plus 0.1 Å, and hollows of different stacking aren't told apart. Wavenumbers are with the slab held still, so by the reduced mass the stretch of a bond to one of its atoms is too low, by up to about half where that atom is much the lighter. The layer is held still too, so the stretch of a heavy atom's bond to one of its light atoms can be several times too low. The layer's copies are spectators, and whatever the equation names is added to them. Every structure has that same count, which stay whole on the slab but are arranged anew, and its energy is taken against the layer alone, as its own search arranged it, which needn't be the lowest way. What is added can squeeze the spectators into the rest of a small cell, which can cost more than on a wide face at this coverage. Only a metal atom that is added, bare or in a complex, may bond to spectators, and not if one of its ligands is their like. Any other bond to one counts as another species, and so as another step. Whether such a layer would form, or last at a process's temperature, isn't tested here.", "the_layer_alone_in_rev-vdW-DF2": {"copies_by_their_bonds": {"H to 2 Ir": 10}}, "known_errors": ["Against 9 binding energies of H, O and small molecules on Ru, Rh and Ir, derived from measurements, the mean absolute error was 0.33 eV (29% of the mean size) in rev-vdW-DF2, 0.49 (43%) in r²SCAN+rVV10, 0.33 (29%) in optB88-vdW and 0.29 (25%) in RPBE. In rev-vdW-DF2, all of them were too strong. RPBE's error is mostly that of NH₃ and two alkanes, which it binds too weakly or not at all. In rev-vdW-DF2, 7 differences between them of over 0.2 eV (0.61 on average) were 25% off, and 100% had the right sign. So rev-vdW-DF2 missed our pass mark (0.2 eV and 25%, with differences under 50% off and 85% right in sign). Trends between faces are barely tested. No measured case had a halogen, a precursor or a large ligand, or was on Mo or a compound.", "In all 26 whole reactions that were checked against tabulated enthalpies (of metal halides, carbonyls and RuO₄), all four methods put the way from the gaseous precursor to the film too far uphill, by a mean 1.6 to 1.9 eV a molecule (47% to 57% of the mean size). Their spread doesn't show this error, and how it's shared among the steps is unknown.", "That check is of clean faces. Among spectators only two values were checked, water's binding among O on Ru and CO's barrier to burning among O on Rh (with 0.44 of a layer, against the measured 0.5), and the mean absolute error was 0.18 eV (20% of the mean size) in rev-vdW-DF2, 0.33 (37%) in r²SCAN+rVV10, 0.18 (21%) in optB88-vdW and 0.27 (30%) in RPBE. These are too few for a pass.", "A lower arrangement may exist. A fragment that is no step's reactant has seldom had such a start.", "Of 161 random states and tops on covered faces, a search twice as long from another seed found one lower by over 0.1 eV for 29 (18%), by 1.12 eV at most, and only a higher one for 25. It found one for 1 of the 2 that had none.", "In 14 random cases with no spin in the narrower cells, VASP's r²SCAN+rVV10 gave the saddles' heights over their two ends within 0.008 eV of this program's on average (1.0% of their mean size), and 0.04 eV at worst."], "search": "The learned potential PET-MAD relaxed 56 starts, and then 32 changes to the lowest. The starts brought the free molecule down onto the layer or into a hole in it, or took its poses from the clean face, so a lower form may lie behind a barrier. One more had DFT's state on the clean face, held while the spectators settled. Another learned potential relaxed the lowest again. DFT relaxed 7 of the proposed structures. The given state is from one that was taken from the path of a step.", "reaction": "Ir(CH2CHCHCH2)Cp(g) → Ir(CH2CHCHCH2)(Cp)*", "its_energy_eV": {"covered": {"rev-vdW-DF2": -3.32, "r²SCAN+rVV10": -3.86, "optB88-vdW": -3.3, "RPBE": -1.19, "range": "2.67 eV, 92% of their mean size (0.56 eV without RPBE)", "signs": "agree"}, "clean": {"rev-vdW-DF2": -4.46, "r²SCAN+rVV10": -5.11, "optB88-vdW": -4.29, "RPBE": -1.84}}, "rise_from_the_clean_face_eV": {"rev-vdW-DF2": 1.14, "r²SCAN+rVV10": 1.25, "optB88-vdW": 1.0, "RPBE": 0.65, "range": "0.60 eV, 59% of their mean size (0.25 eV without RPBE)", "signs": "agree"}, "entrance": "PET-MAD pressed the molecule through the layer onto the slab and lifted it off in several ways, and DFT relaxed only the highest point of the lowest one or two, with the height of its centre held and springs that keep its bonds from stretching far, which can raise it. A point whose layer then moved by over 0.8 Å is passed over, so the easiest way in may be lower. It lay 4.2 Å from the slab, and at -0.37 eV against the free molecule in rev-vdW-DF2. So no clear barrier over the gas was seen, but the potential may hide one further in.", "in_rev-vdW-DF2": {"bonded": "Ir to 3 Ir; C to 1 Ir (×3)", "bonded_on_the_clean_face": "Ir to 5 Ir; C to 1 Ir (×5)", "bonds_to_the_slab_Å": {"Ir1–Ir(s)": [2.63, 2.65, 2.73], "C2–Ir(s)": [2.17], "C5–Ir(s)": [2.23], "C7–Ir(s)": [2.12]}, "own_bonds_Å": {"C2–C5": 1.43, "C5–C7": 1.48, "Ir1–C9": 2.17, "C7–C9": 1.49, "Ir1–C12": 2.23, "Ir1–C14": 2.27, "C12–C14": 1.43, "Ir1–C16": 2.26, "C14–C16": 1.43, "Ir1–C18": 2.22, "C16–C18": 1.44, "Ir1–C20": 2.21, "C12–C20": 1.44, "C18–C20": 1.43}, "bader_charge_e": 0.26, "bader_charges_e": {"Ir1": 0.34, "C2": -0.11, "C5": -0.08, "C7": -0.07, "C9": -0.09, "C12": -0.08, "C14": -0.06, "C16": -0.08, "C18": -0.07, "C20": -0.09}, "work_function_eV": {"the_layer_alone": 5.71, "with_it": 4.59}, "wavenumbers_cm-1": "48 59 66 86 99 119 135 165 223 270 295 317 330 376 444 483 542 544 547 574 751 778 799 808 815 825 846 851 871 894 903 931 943 979 997 1015 1039 1045 1072 1098 1101 1147 1198 1241 1325 1329 1337 1357 1393 1401 1406 1449 2948 2967 3022 3024 3030 3115 3118 3132 3142 3150 3158", "to_the_nearest_spectators_Å": ["C2–H(l) 2.50", "H17–H(l) 2.56", "H17–H(l) 2.64"], "structure_Å": "Ir1 0.00 0.00 1.81; C2 0.41 3.83 2.21; H3 0.23 4.77 2.73; H4 -0.34 3.05 2.37; C5 1.75 3.45 1.91; H6 2.55 4.19 2.06; C7 2.21 2.06 1.76; H8 3.28 1.99 1.52; C9 1.71 1.00 2.68; H10 1.35 1.41 3.64; H11 2.47 0.23 2.85; C12 -0.34 -0.63 3.92; H13 0.47 -0.63 4.65; C14 -0.71 -1.73 3.09; H15 -0.24 -2.71 3.07; C16 -1.79 -1.30 2.26; H17 -2.30 -1.90 1.51; C18 -2.09 0.08 2.57; H19 -2.86 0.68 2.09; C20 -1.19 0.49 3.60; H21 -1.17 1.47 4.08; Ir(s) -0.68 -0.28 -0.74; Ir(s) 1.70 -1.21 0.05; Ir(s) 1.18 1.50 -0.01; Ir(s) 0.70 4.17 0.09; H(l) 1.12 5.78 0.81; H(l) -4.70 -1.10 1.09; H(l) -4.13 -3.77 1.09"}, "run_times": ["a search for a fragment's layers with the learned potential PET-MAD (163 atoms): 3,599 s on 16 vCPUs (AMD EPYC).", "anneals by molecular dynamics, and relaxations with a learned potential, and not DFT (130 atoms): 64 s on one shared H100.", "relaxations with a learned potential, and not DFT, 2 runs (130 to 151 atoms): 1 to 2 s each on one shared H100.", "rev-vdW-DF2 relaxation of a slab in our DFT code, 11 runs (130 to 151 atoms): 131 to 1,239 s each on 16 vCPUs (AMD EPYC).", "rev-vdW-DF2 single point on a slab in our DFT code, with a search for lower electronic states, 7 runs (130 to 151 atoms): 92 to 2,063 s each on 16 vCPUs (AMD EPYC, Intel Xeon).", "a search for a fragment's poses with the learned potential PET-MAD (141 atoms): 1,799 s on 16 vCPUs (AMD EPYC).", "a search for a fragment's poses among spectators with the learned potential PET-MAD (151 atoms): 2,023 s on 16 vCPUs (Intel Xeon).", "a search for spectators' places around a held fragment with the learned potential PET-MAD (151 atoms): 143 s on 16 vCPUs (AMD EPYC).", "r²SCAN+rVV10 single point on a slab in our DFT code, with a search for lower electronic states, 4 runs (130 to 151 atoms): 235 to 909 s each on 16 vCPUs (AMD EPYC, Intel Xeon).", "optB88-vdW single point on a slab in our DFT code, with a search for lower electronic states, 4 runs (130 to 151 atoms): 80 to 151 s each on 16 vCPUs (AMD EPYC).", "RPBE single point on a slab in our DFT code, with a search for lower electronic states, 4 runs (130 to 151 atoms): 65 to 264 s each on 16 vCPUs (AMD EPYC, Intel Xeon).", "rev-vdW-DF2 force constants of an adsorbate by finite differences in our DFT code, 4 runs (151 atoms): 1,605 to 2,251 s each on 16 vCPUs (AMD EPYC, Intel Xeon).", "rev-vdW-DF2 relaxation with a molecule's height held in our DFT code, with the learned potential PET-MAD choosing the steps, 2 runs (151 atoms): 550 to 1,022 s each on 16 vCPUs (AMD EPYC)."]}